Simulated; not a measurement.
{"about": "The threshold displacement energy is the least kinetic energy that one atom of a crystal has to be given for a defect to be left behind. It decides which ions and electrons damage the crystal in plasma etching, ion implantation and electron microscopy, and it depends strongly on the direction of the kick.", "case": "Si, bonded to 4 Si, in Si (diamond structure), kicked in one direction (random direction 14, along [0.03 −1 0.37], 43° from pointing at a bonded neighbour)", "series": ["Displacing Si, bonded to 4 Si, in Si (diamond structure), as the kick's direction (indexed in cubic axes) changes", "Displacing an atom A, bonded to 4 A, in crystals A of the diamond structure, with the kick's direction fixed (random direction 14, along [0.03 −1 0.37], 43° from pointing at a bonded neighbour), as the crystal changes"], "method": "Born–Oppenheimer molecular dynamics in r²SCAN, in VASP (plane waves to 300 eV, the PAW files Si, one mean-value k-point, no spin, and Gaussian smearing of 0.1 eV), in a cell of 144 atoms at the lattice constants of r²SCAN. One atom of the relaxed crystal is given the kick, and our own velocity Verlet integrator moves the atoms on VASP's forces. Friction on the half of the atoms that lie farthest from the kick stands in for the rest of the crystal. A trajectory ends once every atom is back on a site of its own element, though not necessarily its first one, or once the damage has stopped changing. In this crystal the damage was watched for twice as long as in others, and wasn't relaxed, so it's read from the last, warm frame. Its thresholds may therefore be too low. In a test with a classical potential, 2 of the 18 vacancies that this rule found healed when they were relaxed, and one became a bond defect. In this crystal's own trajectories, some damage healed only after 0.6 to 1.2 ps, but all 16 of the thresholds' pairs that were followed to about 3 ps lasted. The kick is raised in strides of 20%, or more while no atom gets far, and the first stride that leaves damage is halved. Where an atom first went over 1.8 bonds and came back, at under two thirds of the threshold, the kicks 9.5% on either side are tried too.", "limits": "The nuclei are classical and start at rest, with no thermal or zero-point motion, which would blur the threshold. The electrons stay in their lowest state without spin, so excited states and doping play no part. The cell as a whole is neutral, though a vacancy and an interstitial in it can take opposite charges. Damage counts as lasting if it's still there at the end, however small the barrier to its healing, so much of it may not survive at room temperature. A stronger kick doesn't always leave more damage, and a narrow window of damage can be missed between the kicks that were tried, or below them.", "tests_of_the_method": "The cell's size, the friction and the rules for ending a trajectory were tested without DFT, on 180 thresholds in eight classical models of Si, diamond, SiC, GaN, CdTe, quartz and MgO, against longer runs in cells of about 4,000 atoms with no friction, and with the damage relaxed in both. Of the thresholds for any damage, 60% were the same and 86% within 20%, but 8% differed by over a factor of 1.5, and those for a vacancy and an interstitial did about as well. In the same models a search in steps of 9.5% found a lower window of damage in a tenth of the cases, a median 30% lower. The PAW files' errors at short range are from two free atoms' energy in r²SCAN, in VASP at 400 eV, less that with all electrons, in PySCF. Of 24 relaxed vacancy–interstitial pairs that were drawn at random (in Al2O3, AlN, GaAs, Ge, MgO, Si3N4, SiC, SiGe, SiO2), and run for 0.5 ps at about 250 K, 24 lasted. ", "lab_check": "In tetrahedral semiconductors this method passed its check against measurements. It sets r²SCAN's least threshold for a vacancy and an interstitial, over 10 to 16 directions, against one study's least threshold for each atom, as measured by irradiation with electrons: Si in Si, 10.4 against 12.9 eV (−19%, Loferski and Rappaport, Phys. Rev. 111, 432 (1958)); Ge in Ge, 9.52 against 14.5 eV (−34%, Loferski and Rappaport, Phys. Rev. 111, 432 (1958)); C in diamond, 31.1 against 35 eV (−11%, Phys. Rev. B 14, 3690 (1976)); C in SiC (3C), 18 against 21 eV (−14%, Limoge, C. R. Physique 9, 370 (2008)); As in GaAs, 10.4 against 10 eV (+4%, Barry et al., IEEE Trans. Nucl. Sci. 37, 1726 (1990)); P in InP, 10.4 against 8 eV (+30%, Massarani and Bourgoin, Phys. Rev. B 34, 2470 (1986)); Ga in GaN, 23.7 against 19 eV (+25%, IEEE Trans. Nucl. Sci. (2002)). The median error is 19%, against a pass mark of 25%. Of the 13 pairs whose measured values differ by a factor of 1.5 or more, 11 are in the right order, against a mark of 80%, and the error in their log ratios is 32% of those ratios' size, against a mark of 50%. Our rule for an empty site was changed after InP's first results had been seen. That is 7 of the 14 atoms that were planned, and the rest were left out for their cost and their little use in chips. Indium in InP wasn't among them, as its two measurements disagree (3 to 4 eV, and 6.7), but our 10.4 eV is at least 55% over both, and with 6.7 the pairs' order would just miss its mark. Our damage may be among any element and has to last only a picosecond or less, whereas a measurement is put down to one element, and sees only defects that last far longer.", "crystal_in_r²SCAN": {"name": "Si (diamond structure)", "axes_in_which_directions_are_indexed_Å": {"a": [5.44, 0.0, 0.0], "b": [0.0, 5.44, 0.0], "c": [0.0, 0.0, 5.44]}, "volume_per_atom_Å³": 20.12, "masses_Da": {"Si": 28.08}, "shortest_distance_between_the_supercell's_images_Å": 15.9, "the_struck_atom's_bonds_Å": {"Si": [2.36, 2.36, 2.36, 2.36]}, "the_struck_atom's_Bader_charge": 0.0, "mean_Bader_charges": {"Si": 0.0}}, "direction": {"name": "random direction 14, along [0.03 −1 0.37], 43° from pointing at a bonded neighbour", "unit_vector": [0.029, -0.937, 0.349], "atoms_near_its_line": [{"element": "Si", "ahead_Å": 0.84, "aside_Å": 2.2}, {"element": "Si", "ahead_Å": 1.71, "aside_Å": 1.62}, {"element": "Si", "ahead_Å": 3.5, "aside_Å": 1.6}, {"element": "Si", "ahead_Å": 4.34, "aside_Å": 1.25}]}, "threshold_displacement_energy_in_r²SCAN": {"for_any_lasting_damage": {"eV": 15.0, "between_eV": [14.3, 15.7]}, "for_a_vacancy_and_an_interstitial": {"eV": 15.0, "between_eV": [14.3, 15.7]}, "about": "Each is the middle of the two kicks that it lies between. The second needs an empty site: one that is left over when as many sites as possible are each given an atom of their own, within 0.8 of their shortest bond, or 0.65 for an atom of another element that has a nearer site. Since this crystal's frames are warm, the atom that started on a site also fills it from within a whole bond, if it's on no other site. The second is usually sought up to three times the first, or 153 eV. The first also counts switched bonds and swapped atoms. Either counts damage among any of the crystal's elements, and not only the struck one."}, "kicks_tried_in_r²SCAN": [{"kick_eV": 6.91, "outcome": "no damage: the crystal healed", "farthest_move_of_the_struck_atom_Å": 1.61, "most_kinetic_energy_of_another_atom_eV": 2.8, "fs": 218, "steps": 60, "drift_in_energy_as_percent_of_the_kick": -0.2}, {"kick_eV": 8.29, "outcome": "no damage: the crystal healed", "farthest_move_of_the_struck_atom_Å": 2.02, "most_kinetic_energy_of_another_atom_eV": 3.0, "fs": 247, "steps": 72, "drift_in_energy_as_percent_of_the_kick": -0.1}, {"kick_eV": 9.95, "outcome": "no damage: the crystal healed", "farthest_move_of_the_struck_atom_Å": 2.38, "most_kinetic_energy_of_another_atom_eV": 2.6, "fs": 270, "steps": 79, "drift_in_energy_as_percent_of_the_kick": -0.1}, {"kick_eV": 11.9, "outcome": "no damage: the crystal healed", "farthest_move_of_the_struck_atom_Å": 2.61, "most_kinetic_energy_of_another_atom_eV": 2.6, "fs": 341, "steps": 102, "drift_in_energy_as_percent_of_the_kick": -0.3}, {"kick_eV": 14.3, "outcome": "no damage: the crystal healed", "farthest_move_of_the_struck_atom_Å": 2.79, "most_kinetic_energy_of_another_atom_eV": 2.3, "fs": 212, "steps": 69, "drift_in_energy_as_percent_of_the_kick": -0.2}, {"kick_eV": 15.7, "outcome": "damage (empty sites: 1 Si; atoms between sites or sharing one: 2 Si)", "farthest_move_of_the_struck_atom_Å": 4.65, "most_kinetic_energy_of_another_atom_eV": 3.2, "fs": 869, "steps": 197, "drift_in_energy_as_percent_of_the_kick": -0.1}, {"kick_eV": 17.2, "outcome": "damage (empty sites: 1 Si; atoms between sites or sharing one: 1 Si)", "farthest_move_of_the_struck_atom_Å": 4.69, "most_kinetic_energy_of_another_atom_eV": 4.1, "fs": 620, "steps": 151, "drift_in_energy_as_percent_of_the_kick": -0.2}], "course_of_the_weakest_damaging_kick_in_r²SCAN": {"kick_eV": 15.7, "columns": ["fs", "the struck atom's distance from its site, Å", "its kinetic energy, eV", "the cell's potential energy, eV"], "rows": [[3.26, 0.34, 14.94, 0.76], [5.51, 0.56, 13.67, 2.0], [7.86, 0.78, 12.0, 3.52], [11.73, 1.11, 9.65, 5.15], [17.46, 1.54, 8.18, 5.39], [25.22, 2.08, 6.74, 6.79], [36.55, 2.72, 2.23, 10.78], [55.32, 2.81, 0.11, 10.9], [83.66, 2.69, 0.04, 13.47]], "highest_potential_energy": {"eV": 13.64, "as_percent_of_the_kick": 87, "fs": 93.6, "the_struck_atom's_distance_from_its_site_Å": 2.72}, "most_kinetic_energy_of_another_atom": {"element": "Si", "eV": 3.17, "fs": 47.8}, "closest_approaches_Å": {"Si–Si": 1.83}, "error_of_the_PAW_files_for_two_free_atoms_that_close_as_percent_of_the_kick": "No two atoms came within the range that was tested."}, "what_it_leaves_in_r²SCAN": {"kick_eV": 15.7, "the_struck_atom_ends": "on another site of its own element, 4.5 Å from its start", "empty_sites": [{"element": "Si", "from_the_struck_atom's_site_Å": 0.0}], "atoms_out_of_place": 2, "those_atoms": [{"atom": "another Si (number 25)", "moved_Å": 2.29, "nearest_site": "Si", "from_that_site_Å": 1.46, "from_the_nearest_empty_site_or_its_periodic_image_Å": 6.79, "shares_that_site_with_number": 38, "neighbours_Å": [["Si", 2.32], ["Si", 2.32], ["Si", 2.48], ["Si", 2.55], ["Si", 2.75]]}, {"atom": "another Si (number 38)", "moved_Å": 1.28, "nearest_site": "Si", "from_that_site_Å": 1.28, "from_the_nearest_empty_site_or_its_periodic_image_Å": 7.84, "shares_that_site_with_number": 25, "neighbours_Å": [["Si", 2.3], ["Si", 2.32], ["Si", 2.44], ["Si", 2.46]]}], "atoms_that_took_a_like_atom's_site": 1}, "energies_by_method": {"about": "Single points in VASP, without spin, on the r²SCAN structures from the kick of 15.7 eV, each less the perfect cell's energy in the same method. They show how far the methods agree on the energies behind the threshold, and aren't thresholds themselves.", "potential_energy_of_its_highest_frame": {"r²SCAN": {"eV": 13.64}, "PBEsol": {"eV": 11.45, "percent_over_r²SCAN": -16.0}, "RPBE": {"eV": 12.21, "percent_over_r²SCAN": -10.4}, "HSE06": {"eV": 13.96, "percent_over_r²SCAN": 2.4}, "with_other_settings": {"r²SCAN on four k-points": {"eV": 13.56, "percent_over_r²SCAN": -0.5}}, "the_methods_agree_on_its_sign": true}}, "projectiles_from_r²SCAN's_threshold_for_any_damage": {"about": "The least energy with which each could hand a free atom of this element 15.0 eV, in one head-on collision. These aren't a real ion's thresholds: it loses energy on its way in and pushes on several atoms at once, but in a compound can hand on more by way of another element's atom.", "ions_eV": {"H": 112.0, "He": 34.3, "B": 18.7, "F": 15.6, "Ar": 15.5, "As": 18.9, "Xe": 25.8}, "electron_keV": 165.0}, "further_tests": ["When the r²SCAN trajectory of the kick of 15.7 eV was followed further, the crystal still had a vacancy after 3.1 ps."], "structures": {"about": "Lengths are in Å, positions are Cartesian, and atoms are counted from 0.", "primitive_cell": {"symbols": ["Si", "Si"], "cell": [[0.0, 2.72, 2.72], [2.72, 0.0, 2.72], [2.72, 2.72, 0.0]], "positions": [[4.0801, 4.0801, 4.0801], [0.0, 0.0, 0.0]]}, "struck_atom_of_the_primitive_cell": 0, "supercell_in_primitive_vectors": [[-5, 2, 2], [-2, 5, -1], [-1, -2, -2]], "struck_atom_of_the_supercell": {"number": 0, "starts_at": [12.24, -17.68, -4.08]}, "supercell_after_the_kick_of_15.7_eV": {"symbols": ["Si", "Si", "Si", "Si", "Si", "Si", "Si", "Si", "Si", "Si", "Si", "Si", "Si", "Si", "Si", "Si", "Si", "Si", "Si", "Si", "Si", "Si", "Si", "Si", "Si", "Si", "Si", "Si", "Si", "Si", "Si", "Si", "Si", "Si", "Si", "Si", "Si", "Si", "Si", "Si", "Si", "Si", "Si", "Si", "Si", "Si", "Si", "Si", "Si", "Si", "Si", "Si", "Si", "Si", "Si", "Si", "Si", "Si", "Si", "Si", "Si", "Si", "Si", "Si", "Si", "Si", "Si", "Si", "Si", "Si", "Si", "Si", "Si", "Si", "Si", "Si", "Si", "Si", "Si", "Si", "Si", "Si", "Si", "Si", "Si", "Si", "Si", "Si", "Si", "Si", "Si", "Si", "Si", "Si", "Si", "Si", "Si", "Si", "Si", "Si", "Si", "Si", "Si", "Si", "Si", "Si", "Si", "Si", "Si", "Si", "Si", "Si", "Si", "Si", "Si", "Si", "Si", "Si", "Si", "Si", "Si", "Si", "Si", "Si", "Si", "Si", "Si", "Si", "Si", "Si", "Si", "Si", "Si", "Si", "Si", "Si", "Si", "Si", "Si", "Si", "Si", "Si", "Si", "Si"], "cell": [[10.8802, -8.1601, -8.1601], [10.8802, -8.1601, 8.1601], [-10.8802, -8.1601, -8.1601]], "positions": [[13.46, -21.81, -2.9], [8.11, -21.83, -8.2], [17.62, -14.99, -1.41], [13.25, -19.19, -5.13], [6.75, -12.21, -9.56], [2.7, -16.36, -13.71], [9.49, -12.24, -6.79], [5.56, -16.38, -10.97], [9.59, -14.94, -4.02], [5.45, -19.05, -8.15], [12.24, -12.22, -4.09], [8.25, -16.34, -8.08], [12.25, -14.92, -1.42], [8.2, -19.03, -5.46], [14.99, -12.24, -1.36], [11.07, -16.29, -5.23], [17.76, -9.55, -1.29], [13.59, -13.55, -5.48], [17.69, -12.25, 1.34], [13.36, -16.27, -2.97], [20.6, -9.53, 1.49], [16.3, -13.61, -2.75], [3.9, -9.44, -9.71], [-0.16, -13.69, -13.76], [6.69, -9.57, -6.88], [3.23, -15.78, -10.39], [9.39, -6.88, -6.86], [5.32, -10.86, -10.9], [6.8, -12.25, -4.07], [2.69, -16.39, -7.97], [9.45, -9.56, -4.06], [5.53, -13.52, -8.04], [12.07, -6.82, -4.31], [8.12, -10.92, -8.19], [9.53, -12.21, -1.35], [5.46, -16.29, -5.43], [12.28, -9.48, -1.36], [8.22, -13.6, -5.39], [15.76, -7.44, -0.6], [10.85, -10.88, -5.42], [12.25, -12.23, 1.36], [8.2, -16.33, -2.74], [15.01, -9.55, 1.42], [10.91, -13.54, -2.7], [17.74, -6.76, 1.4], [13.6, -10.9, -2.7], [17.74, -9.49, 4.06], [13.61, -13.59, -0.01], [1.31, -9.52, -6.84], [-2.76, -13.6, -10.92], [4.06, -6.84, -6.84], [0.26, -11.03, -11.17], [4.09, -9.53, -4.08], [-0.03, -13.56, -8.15], [6.77, -6.85, -4.09], [2.68, -10.89, -8.24], [9.48, -4.16, -4.16], [5.34, -8.19, -8.26], [6.73, -9.52, -1.26], [2.67, -13.59, -5.38], [9.48, -6.77, -1.37], [5.4, -10.92, -5.43], [12.25, -4.13, -1.38], [8.09, -8.23, -5.47], [6.76, -12.19, 1.33], [2.73, -16.31, -2.71], [9.51, -9.5, 1.38], [5.44, -13.58, -2.7], [12.19, -6.79, 1.38], [8.09, -10.89, -2.66], [14.86, -4.09, 1.38], [10.82, -8.15, -2.72], [12.25, -9.5, 4.09], [8.13, -13.56, 0.0], [14.97, -6.79, 4.09], [10.88, -10.85, 0.03], [17.72, -6.79, 6.77], [13.6, -10.91, 2.76], [-1.35, -6.79, -6.86], [-5.41, -10.86, -10.92], [1.37, -6.8, -4.09], [-2.64, -10.83, -8.27], [4.08, -4.12, -4.06], [0.02, -8.14, -8.24], [1.37, -9.54, -1.33], [-2.73, -13.59, -5.46], [4.08, -6.8, -1.3], [-0.04, -10.86, -5.42], [6.81, -4.03, -1.39], [2.73, -8.16, -5.42], [9.74, -1.4, -1.58], [5.44, -5.46, -5.47], [3.81, -9.57, 1.64], [0.03, -13.64, -2.71], [6.77, -6.82, 1.36], [2.76, -10.87, -2.7], [9.53, -4.06, 1.33], [5.43, -8.16, -2.7], [6.77, -9.53, 4.09], [2.68, -13.65, 0.03], [9.52, -6.79, 4.06], [5.24, -10.84, 0.14], [12.22, -4.04, 4.12], [8.16, -8.16, 0.01], [12.23, -6.84, 6.84], [8.14, -10.87, 2.72], [14.94, -4.1, 6.85], [10.89, -8.16, 2.72], [-1.34, -4.08, -4.11], [-5.42, -8.15, -8.2], [-1.36, -6.79, -1.33], [-5.39, -10.86, -5.5], [1.35, -4.1, -1.35], [-2.69, -8.16, -5.46], [4.09, -1.36, -1.37], [0.02, -5.45, -5.47], [1.33, -6.79, 1.39], [-2.68, -10.9, -2.7], [4.12, -4.07, 1.33], [0.0, -8.13, -2.71], [6.87, -1.34, 1.28], [2.71, -5.47, -2.69], [4.04, -6.77, 4.05], [0.04, -10.9, 0.01], [6.81, -4.06, 4.08], [2.72, -8.17, 0.1], [9.52, -1.34, 4.1], [5.48, -5.41, -0.02], [9.55, -4.13, 6.8], [5.39, -8.16, 2.75], [12.23, -4.14, 9.52], [8.15, -8.16, 5.42], [-1.41, -1.42, -1.41], [-5.39, -5.41, -5.49], [1.32, -1.4, 1.3], [-2.71, -5.41, -2.69], [4.11, 1.36, 1.36], [0.01, -2.73, -2.74], [4.06, -1.36, 4.07], [-0.02, -5.43, 0.04], [6.85, 1.41, 4.06], [2.73, -2.74, -0.02], [4.03, 4.02, 4.12], [-0.07, -0.05, -0.03]]}}, "run_times": ["r²SCAN relaxation of the crystal's own cell in VASP (2 atoms): 25 s on 16 vCPUs (AMD EPYC).", "r²SCAN relaxation in VASP (144 atoms): 186 s on 32 vCPUs (AMD EPYC).", "a leg of a r²SCAN trajectory in VASP, 9 runs (144 atoms): 955 to 3,643 s each on 32 vCPUs (AMD EPYC, Intel Xeon).", "single points in VASP (r²SCAN, PBEsol, RPBE), 2 runs (144 atoms): 134 to 143 s each on 32 vCPUs (AMD EPYC, Intel Xeon).", "single point in VASP (r²SCAN), 2 runs (144 atoms): 184 to 1,811 s each on 32 vCPUs (Intel Xeon).", "single points in VASP (r²SCAN, HSE06), 2 runs (144 atoms): 1,165 to 1,424 s each on 32 vCPUs (AMD EPYC).", "r²SCAN single point in VASP, with Bader's charges by critic2 (144 atoms): 74 s on 32 vCPUs (AMD EPYC)."]}